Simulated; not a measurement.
{"formula": "C4H7N3O2S", "space_group": "P2/c", "property": "Bader charges", "method": {"name": "r²SCAN+rVV10, with Bader's analysis of the density", "program": "our DFT code", "known_error": "In our tests on over 100 crystals, our DFT code's and VASP's mean charges of an element differed by 0.01 e in the median, and by about 0.3 e at most, in perchlorates, where our DFT code's match a calculation with all the electrons."}, "notes": ["Sites are numbered by element in the order of the structure's list, and are given only where an element's atoms differ by 0.05 e or more.", "A Bader charge is not an oxidation state: in a salt it's usually smaller, and in an alloy it also counts how the atoms share the space.", "Our own script averages the atoms' charges, and gives any maximum of the density on a bond between two like atoms of a non-metal or metalloid to those atoms.", "The remaining notes are on the crystal's structure and ground state.", "In a crystal of molecules, the gap in r²SCAN+rVV10 was typically 35 to 45% narrower than by G₀W₀ in our tests."], "structure": {"cell": {"a": 11.351, "b": 3.812, "c": 14.647, "beta": 98.25}, "sites": [["C", "4g", 0.1471, 0.0617, 0.4291], ["C", "4g", 0.2483, 0.0837, 0.3852], ["C", "4g", 0.2515, 0.3702, 0.5615], ["C", "4g", 0.3514, 0.2482, 0.4289], ["H", "4g", 0.0333, 0.3633, 0.8058], ["H", "4g", 0.0662, 0.3286, 0.2293], ["H", "4g", 0.0801, 0.1821, 0.5495], ["H", "4g", 0.2475, 0.0341, 0.8179], ["H", "4g", 0.4235, 0.5053, 0.5492], ["H", "4g", 0.4279, 0.2763, 0.7256], ["H", "4g", 0.4782, 0.0355, 0.3035], ["O", "4g", 0.0496, 0.0816, 0.8968], ["O", "4g", 0.4474, 0.2885, 0.3961], ["N", "2e", 0, 0.4769, 0.25], ["N", "2f", 0.5, 0.8796, 0.25], ["N", "4g", 0.1536, 0.2142, 0.5163], ["N", "4g", 0.3476, 0.3801, 0.5172], ["S", "4g", 0.2555, 0.453, 0.1675]], "relaxed_in": "r²SCAN+rVV10", "starting_structure": "a measured one from the Crystallography Open Database"}, "values": {"mean_charges_e": {"C": 0.84, "H": 0.45, "O": -1.27, "N": -1.29, "S": -0.07}, "charges_of_unlike_sites_e": {"C1": 1.28, "C2": -0.02, "C3": 0.82, "C4": 1.3, "H1": 0.53, "H2": 0.47, "H3": 0.53, "H4": 0.08, "H5": 0.54, "H6": 0.46, "H7": 0.52, "N1": -1.19, "N2": -1.21, "N3": -1.34, "N4": -1.34}, "mean_basin_volumes_Å3": {"C": 7.5, "H": 3.1, "O": 16.9, "N": 14.0, "S": 29.4}}, "ground_state": {"method": "r²SCAN+rVV10", "program": "our DFT code", "energy_above_hull_meV_per_atom": 61, "magnetic_order": "none"}, "run_times": {"this_property": ["Our DFT code, r²SCAN+rVV10 single point with Bader charges (68 atoms, 72 k-points): 56 s on 16 vCPUs (Intel Xeon)."]}}